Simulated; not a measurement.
{"formula": "Te2S3Cl", "space_group": "P-1", "property": "electric field gradients and quadrupole couplings", "method": {"name": "r²SCAN+rVV10", "program": "dft", "known_error": "In our tests on 74 crystals, 83 quadrupole couplings of various elements lay typically 10% from the measured ones, and within 25% four times in five, though small ones can be far off."}, "notes": ["The gradients are for atoms at rest. Vzz is the tensor's principal value of largest size. A coupling is the size of eQVzz/h, for the isotope's tabulated quadrupole moment Q (Stone, IAEA, INDC(NDS)-0833, 2021). A site's number counts its element's sites in the structure's order.", "Spin–orbit coupling is left out, which can move the gradients at and beside Te. In our tests it moved some heavy elements' by next to nothing, and Bi's in Bi₂Se₃ by over half.", "The remaining notes are on the crystal's structure and ground state.", "The gap in r²SCAN+rVV10 is typically 20 to 30% too narrow, by our tests."], "values": {"sites": {"Te1": {"Vzz_1e21_V_per_m2": -25.3, "asymmetry": 0.5}, "Te2": {"Vzz_1e21_V_per_m2": -102, "asymmetry": 0.24}, "S1": {"Vzz_1e21_V_per_m2": -17.9, "asymmetry": 0.62, "isotope": "33S", "quadrupole_coupling_size_MHz": 30.1, "highest_NQR_line_MHz": 16.0}, "S2": {"Vzz_1e21_V_per_m2": -19.2, "asymmetry": 0.48, "isotope": "33S", "quadrupole_coupling_size_MHz": 32.2, "highest_NQR_line_MHz": 16.7}, "S3": {"Vzz_1e21_V_per_m2": -23.5, "asymmetry": 0.61, "isotope": "33S", "quadrupole_coupling_size_MHz": 39.4, "highest_NQR_line_MHz": 20.9}, "Cl": {"Vzz_1e21_V_per_m2": 10.5, "asymmetry": 0.65, "Vzz_axis": "towards a neighbouring Te", "isotope": "35Cl", "quadrupole_coupling_size_MHz": 20.8, "highest_NQR_line_MHz": 11.1}}}, "structure": {"cell": {"a": 6.224, "b": 6.98, "c": 8.363, "alpha": 95.57, "beta": 109.83, "gamma": 103.47}, "sites": [["Te", "2i", 0.0606, 0.0841, 0.2219], ["Te", "2i", 0.2865, 0.6575, 0.2242], ["S", "2i", 0.0743, 0.6062, 0.8192], ["S", "2i", 0.2779, 0.1353, 0.0229], ["S", "2i", 0.434, 0.6183, 0.5299], ["Cl", "2i", 0.2823, -0.0038, 0.6365]], "relaxed_in": "r²SCAN+rVV10", "starting_structure": "a calculated one from the Alexandria database"}, "ground_state": {"method": "r²SCAN+rVV10", "program": "dft", "energy_above_hull_meV_per_atom": 32, "magnetic_order": "none"}, "notes_on_the_results": {"notes": ["By Löwdin's projections, Cl's p orbital along the axis of Vzz holds 1.71 electrons, and the two across it 1.90 each on average. These counts move charge from anions to cations, so they compare only between sites with like neighbours, and to about 0.03 electron. In our tests an imbalance of under 0.2 electron followed the gradient poorly."]}, "run_times": {"this_property": ["r²SCAN+rVV10 single point with electric field gradients (12 atoms, 120 k-points): 19 s on 16 vCPUs (Intel Xeon).", "r²SCAN+rVV10 single point (12 atoms, 120 k-points): 17 s on 16 vCPUs (Intel Xeon).", "Together these used 9.6 vCPU-minutes."]}}